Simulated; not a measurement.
{"formula": "Ag2Cu2Cl7", "space_group": "P-1", "property": "electric field gradients and quadrupole couplings", "method": {"name": "r²SCAN+U+rVV10 (U = 3 eV on Cu)", "program": "dft", "known_error": "In our tests on 74 crystals, none a known magnet or with a U, 83 quadrupole couplings lay typically 10% from the measured ones, but small ones can be far off, and in four salts with nearly degenerate d orbitals Fe's Mössbauer splittings were mostly 1.6 to 3 times too large."}, "notes": ["The gradients are for atoms at rest. Vzz is the tensor's principal value of largest size. A coupling is the size of eQVzz/h, for the isotope's tabulated quadrupole moment Q (Stone, IAEA, INDC(NDS)-0833, 2021). A site's number counts its element's sites in the structure's order.", "The gradients are those of the magnetic state, whose order, uneven filling of the orbitals or slight distortion can give a site a gradient or an asymmetry that the structure's symmetry forbids. Where it makes a site's atoms differ, the largest is given. An NQR line leaves out the hyperfine field of that order, which would split it.", "The remaining notes are on the crystal's structure and ground state.", "In our tests on five chlorides and bromides, the gap in r²SCAN with a U was up to 1.5 eV too narrow.", "r²SCAN+U+rVV10 can choose the wrong magnetic order, or give one to a crystal that really has none.", "Where Cu is beyond divalent, the gap and the moments can be false: r²SCAN with a U gave both to LaCuO₃, whose films are paramagnetic metals (Wang et al., arXiv:2504.07369, 2025)."], "caution": "Some of these results are doubtful; see the notes after them.", "structure": {"cell": {"a": 6.347, "b": 6.673, "c": 6.892, "alpha": 65.76, "beta": 89.07, "gamma": 86.5}, "sites": [["Ag", "2i", 0.4909, 0.3057, 0.2949], ["Cu", "2i", 0.1306, 0.2847, 0.7166], ["Cl", "1a", 0, 0, 0], ["Cl", "2i", 0.2371, 0.5763, 0.4148], ["Cl", "2i", 0.2551, 0.4347, 0.9347], ["Cl", "2i", 0.2558, 0.0484, 0.5669]], "relaxed_in": "r²SCAN+U+rVV10 (U = 3 eV on Cu)", "starting_structure": "a calculated one from the Alexandria database"}, "values": {"sites": {"Ag": {"Vzz_1e21_V_per_m2": -1.81, "asymmetry": 0.49}, "Cu": {"Vzz_1e21_V_per_m2": 15.5, "asymmetry": 0.75, "Vzz_axis": "towards a neighbouring Cl", "isotope": "63Cu", "quadrupole_coupling_size_MHz": 82.2, "highest_NQR_line_MHz": 44.8}, "Cl1": {"Vzz_1e21_V_per_m2": 25.8, "asymmetry": 0.04, "isotope": "35Cl", "quadrupole_coupling_size_MHz": 51.1, "highest_NQR_line_MHz": 25.5}, "Cl2": {"Vzz_1e21_V_per_m2": -7.0, "asymmetry": 0.86, "isotope": "35Cl", "quadrupole_coupling_size_MHz": 13.8, "highest_NQR_line_MHz": 7.71}, "Cl3": {"Vzz_1e21_V_per_m2": -12.3, "asymmetry": 0.58, "isotope": "35Cl", "quadrupole_coupling_size_MHz": 24.3, "highest_NQR_line_MHz": 12.8}, "Cl4": {"Vzz_1e21_V_per_m2": -12.6, "asymmetry": 0.3, "isotope": "35Cl", "quadrupole_coupling_size_MHz": 24.9, "highest_NQR_line_MHz": 12.6}}}, "ground_state": {"method": "r²SCAN+U+rVV10", "program": "dft", "energy_above_hull_meV_per_atom": 102, "magnetic_order": "antiferromagnetic"}, "notes_on_the_results": {"notes": ["By Löwdin's projections, Cu's d orbitals hold 9.47 electrons, and dxy + dx²−y² − (dxz + dyz)/2 − dz² is +0.42, with z along the axis of Vzz. These counts move charge from anions to cations, so they compare only between sites with like neighbours, and to about 0.03 electron. A positive imbalance makes Vzz more positive, but uneven p orbitals, which aren't counted, often outweigh it.", "Where the asymmetry is near 1, Vzz's sign and axis say little.", "The remaining notes are on the crystal's structure and ground state.", "The crystal's relaxation began in space group C2/m with 11 atoms in the primitive cell, and didn't keep that symmetry.", "The electrons with a U may settle in several states, and this is the lowest that a search found in this cell."]}, "run_times": {"this_property": ["r²SCAN+U+rVV10 single point with electric field gradients (22 atoms, 192 k-points, spin-polarised): 1.9 min on 16 vCPUs (AMD EPYC).", "r²SCAN+U+rVV10 single point (22 atoms, 192 k-points, spin-polarised): 5.0 min on 16 vCPUs (Intel Xeon).", "Together these used 1.9 vCPU-hours."]}}